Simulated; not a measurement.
{"material": "HfGa₂ on GaP(001)", "family": "metallic compounds on III–V and II–VI semiconductors", "design": {"semiconductor": "GaP", "face": "(001)", "contact": "HfGa2"}, "name": "HfGa₂ on GaP(001)", "semiconductor": "GaP", "semiconductor_face": "(001)", "contact": "HfGa2", "contact_structure": "relaxed from COD 1522868", "contact_space_group": "I4_1/amd", "spin": "none, so any magnetic order is left out", "terminating_element": null, "segregated_element": null, "method": "Periodic cells of alternating semiconductor and contact, each with two interfaces and its own orientation of the contact, which takes the strain. The learned potential PET-MAD chose each cell's endings and arrangement. Our DFT code then relaxed all but the semiconductor's middle in r²SCAN (PAW, 480 eV). A barrier joins r²SCAN's Fermi level to the bulk's HSE06 band edges through the electrostatic potential in that middle, with spin–orbit coupling in the valence edge. It and the interface energy are means of the cell's two interfaces. The interface energy is against the bulk semiconductor and the strained contact, whose strain energy is the learned potential's, at the chemical potentials given, which are in the middle of any range that is left free, and against the pure element for any added atoms. That with no reservoir has each cell at the potentials that favour it least, of those that the two crystals allow. A relaxation has settled once its forces are under 0.12 eV/Å and the next step promises under 0.03 eV, or once they are under 0.35 eV/Å and two steps have gained under 0.03 eV.", "check_against_measurements": {"summary": "This method failed its comparison with measurements on such contacts. Against 47 published barriers of cleanly laid contacts on III–V crystals, nearly all pure metals and two on an antimony-covered face, it was 0.30 eV off (root mean square), and 0.19 eV too low on average. The difference between two contacts on one crystal was 0.22 eV off, which is worse than the 0.17 eV of predicting none, though the difference between two semiconductors under one metal did beat that. These compounds, the ordered alloys and interface energies are unchecked. So these values are this method's, and aren't known to be a real contact's.", "properties": {}}, "notes": ["every interface is clean and at 0 K; the search lets the outer 3 to 4 Å of each crystal mix, which for a reactive metal can take up most or all of the contact, as that may be only 11 Å thick", "the search is short and can miss the lowest arrangement, and the barriers have no image lowering or band bending", "the k-mesh is shifted to leave out the zone's centre, so states at a band's very edge aren't sampled; a negative barrier means that the Fermi level lies in the band, and its size is rough", "VASP supplied the band edges' small steps from the k-mesh to the true extrema, and the spin–orbit shift"], "electron_barrier_eV": 0.93, "hole_barrier_eV": 1.31, "hse06_band_gap_eV": 2.23, "interface_energy_J_per_m2": 0.92, "interface_energy_with_no_reservoir_J_per_m2": 1.71, "values_are": "means over the cells", "cells_without_a_result": 0, "barrier_standard_error_eV": 0.4, "barrier_standard_error_is": "from the difference between a cell's two interfaces", "chemical_potentials_against_the_elements_eV": {"Ga": -0.38, "P": -0.68, "Hf": -0.75}, "cells": [{"contact_face": "(001)", "contact_strains_percent": [-4.4, -4.4], "area_angstrom2": 59.4, "formula": "Ga88Hf34P36", "electron_barrier_eV": 0.98, "hole_barrier_eV": 1.25, "interface_energy_J_per_m2": 0.74, "rough_electron_barriers_at_the_semiconductors_upper_and_lower_faces_from_the_field_in_its_middle_eV": [1.78, 0.19], "depth_of_the_deepest_atom_whose_bonding_differs_from_the_bulks_angstrom": 4.0, "k_mesh": [4, 4, 1], "largest_force_eV_per_angstrom": 0.114, "relaxation_settled": true, "thickest_mixed_layer_angstrom": 0.2, "contact_atoms": 90, "contact_atoms_over_3.6_angstrom_from_the_semiconductors": 72, "structure_from_the_learned_potential": {"lattice_angstrom": [[7.707, 0.0, 0.0], [0.0, 7.707, 0.0], [-1.936, -1.934, 48.728]], "species": ["Hf", "Hf", "Hf", "Hf", "Ga", "Ga", "Ga", "Ga", "Ga", "Ga", "Ga", "Ga", "Hf", "Hf", "Hf", "Hf", "P", "P", "P", "P", "Hf", "Hf", "Ga", "Ga", "Ga", "Ga", "P", "P", "P", "P", "Ga", "Ga", "Ga", "Ga", "P", "P", "P", "P", "Ga", "Ga", "Ga", "Ga", "P", "P", "P", "P", "Ga", "Ga", "Ga", "Ga", "P", "P", "P", "P", "Ga", "Ga", "Ga", "Ga", "P", "P", "P", "P", "Ga", "Ga", "Ga", "Ga", "P", "P", "P", "P", "Ga", "Ga", "Ga", "Ga", "P", "P", "P", "P", "Ga", "Ga", "Ga", "Ga", "P", "P", "P", "P", "Hf", "Hf", "Hf", "Hf", "Ga", "Ga", "Ga", "Ga", "Ga", "Ga", "Ga", "Ga", "Hf", "Hf", "Hf", "Hf", "Ga", "Ga", "Ga", "Ga", "Ga", "Ga", "Ga", "Ga", "Hf", "Hf", "Hf", "Hf", "Ga", "Ga", "Ga", "Ga", "Ga", "Ga", "Ga", "Ga", "Hf", "Hf", "Hf", "Hf", "Ga", "Ga", "Ga", "Ga", "Ga", "Ga", "Ga", "Ga", "Hf", "Hf", "Hf", "Hf", "Ga", "Ga", "Ga", "Ga", "Ga", "Ga", "Ga", "Ga", "Hf", "Hf", "Hf", "Hf", "Ga", "Ga", "Ga", "Ga", "Ga", "Ga", "Ga", "Ga"], "cartesian_positions_angstrom": [[0.01, 5.807, -15.15], [0.01, 1.896, -15.15], [3.857, 5.807, -15.15], [3.857, 1.896, -15.149], [5.788, 3.852, -14.784], [1.934, 3.852, -14.771], [5.788, 7.708, -14.716], [1.934, 0.0, -14.697], [5.789, 5.79, -12.931], [5.788, 1.918, -12.926], [1.935, 5.783, -12.918], [1.934, 1.925, -12.913], [7.708, 3.853, -12.572], [3.868, 3.853, -12.57], [0.007, 0.0, -12.374], [3.864, 0.0, -12.374], [-0.002, 5.802, -10.476], [3.855, 5.801, -10.476], [0.002, 1.909, -10.47], [3.858, 1.91, -10.47], [1.93, 3.857, -10.36], [5.789, 3.857, -10.35], [1.924, 5.978, -8.876], [5.776, 5.982, -8.874], [5.778, 1.736, -8.868], [1.926, 1.739, -8.87], [1.927, 3.853, -7.568], [5.781, 3.853, -7.567], [1.927, 0.001, -7.417], [5.78, 0.001, -7.414], [3.854, 3.854, -6.168], [3.852, 0.0, -6.051], [-0.0, 3.854, -6.168], [0.0, 0.0, -6.051], [3.854, 5.781, -4.769], [3.854, 1.927, -4.769], [0.0, 5.781, -4.769], [0.0, 1.927, -4.769], [5.781, 1.927, -3.406], [5.781, 5.781, -3.406], [1.927, 1.927, -3.406], [1.927, 5.781, -3.406], [5.781, 3.854, -2.044], [5.781, 0.0, -2.044], [1.927, 3.854, -2.044], [1.927, 0.0, -2.044], [0.0, 0.0, -0.681], [0.0, 3.854, -0.681], [3.854, 0.0, -0.681], [3.854, 3.854, -0.681], [0.0, 1.927, 0.681], [0.0, 5.781, 0.681], [3.854, 1.927, 0.681], [3.854, 5.781, 0.681], [1.927, 5.781, 2.044], [1.927, 1.927, 2.044], [5.781, 5.781, 2.044], [5.781, 1.927, 2.044], [1.927, 0.0, 3.406], [1.927, 3.854, 3.406], [5.781, 0.0, 3.406], [5.781, 3.854, 3.406], [3.854, 3.854, 4.769], [3.854, 0.0, 4.769], [7.708, 3.854, 4.769], [7.708, 0.0, 4.769], [3.852, 5.78, 6.123], [3.852, 1.927, 6.124], [7.706, 5.78, 6.122], [7.706, 1.927, 6.123], [5.78, 1.929, 7.503], [5.78, 5.781, 7.501], [1.926, 5.781, 7.502], [1.926, 1.929, 7.503], [5.779, 7.708, 8.853], [1.925, 7.708, 8.854], [5.779, 3.855, 8.856], [1.925, 3.855, 8.856], [-0.001, 7.708, 10.234], [3.853, 7.708, 10.234], [7.706, 3.854, 10.238], [3.853, 3.854, 10.239], [3.846, 1.924, 11.624], [7.7, 1.924, 11.624], [7.7, 5.784, 11.624], [3.846, 5.784, 11.624], [1.918, 1.926, 13.412], [1.918, 5.769, 13.412], [5.772, 1.926, 13.412], [5.772, 5.769, 13.412], [3.846, -0.009, 14.007], [7.699, -0.009, 14.007], [3.846, 3.845, 14.03], [7.7, 3.845, 14.03], [1.92, -0.006, 15.762], [5.774, -0.006, 15.762], [1.92, 3.848, 15.785], [5.774, 3.848, 15.785], [3.847, 5.778, 16.228], [3.847, 1.916, 16.228], [7.701, 5.778, 16.228], [7.701, 1.916, 16.228], [3.851, 3.849, 18.209], [3.851, -0.005, 18.211], [-0.003, 3.849, 18.209], [-0.003, -0.005, 18.211], [5.777, 1.925, 18.222], [5.777, 5.779, 18.222], [1.923, 1.925, 18.222], [1.923, 5.779, 18.222], [3.85, 1.92, 20.209], [3.85, 5.774, 20.21], [-0.004, 1.92, 20.209], [-0.004, 5.774, 20.21], [5.777, 3.848, 20.642], [5.777, -0.005, 20.643], [1.923, 3.848, 20.642], [1.923, -0.005, 20.643], [5.778, 1.92, 22.473], [5.778, 5.774, 22.474], [1.924, 1.92, 22.473], [1.924, 5.774, 22.474], [3.85, 3.846, 22.904], [3.85, -0.007, 22.905], [-0.003, 3.846, 22.904], [-0.003, -0.007, 22.905], [1.923, 3.852, 24.897], [1.923, -0.002, 24.898], [5.777, 3.852, 24.897], [5.777, -0.002, 24.898], [3.851, 5.775, 24.905], [3.851, 1.922, 24.904], [-0.003, 5.775, 24.905], [-0.003, 1.922, 24.904], [3.847, 3.845, 26.892], [3.847, -0.004, 26.892], [-0.007, 3.845, 26.892], [-0.007, -0.003, 26.892], [1.92, 5.775, 27.316], [1.92, 1.922, 27.332], [5.775, 5.775, 27.316], [5.774, 1.922, 27.332], [3.849, 5.77, 29.148], [3.849, 1.917, 29.166], [-0.005, 5.77, 29.148], [-0.005, 1.917, 29.167], [1.922, 3.844, 29.588], [1.922, -0.011, 29.588], [5.775, 3.844, 29.588], [5.775, -0.011, 29.588], [1.926, 5.772, 31.572], [1.923, 1.918, 31.585], [5.778, 5.772, 31.572], [5.78, 1.918, 31.585], [3.851, 3.846, 31.594], [3.851, -0.003, 31.594], [-0.003, 3.849, 31.591], [-0.003, -0.006, 31.591]]}, "structure_relaxed_in_r2scan": {"lattice_angstrom": [[7.707, 0.0, 0.0], [0.0, 7.707, 0.0], [-1.932, -1.93, 48.499]], "species": ["Hf", "Hf", "Hf", "Hf", "Ga", "Ga", "Ga", "Ga", "Ga", "Ga", "Ga", "Ga", "Hf", "Hf", "Hf", "Hf", "P", "P", "P", "P", "Hf", "Hf", "Ga", "Ga", "Ga", "Ga", "P", "P", "P", "P", "Ga", "Ga", "Ga", "Ga", "P", "P", "P", "P", "Ga", "Ga", "Ga", "Ga", "P", "P", "P", "P", "Ga", "Ga", "Ga", "Ga", "P", "P", "P", "P", "Ga", "Ga", "Ga", "Ga", "P", "P", "P", "P", "Ga", "Ga", "Ga", "Ga", "P", "P", "P", "P", "Ga", "Ga", "Ga", "Ga", "P", "P", "P", "P", "Ga", "Ga", "Ga", "Ga", "P", "P", "P", "P", "Hf", "Hf", "Hf", "Hf", "Ga", "Ga", "Ga", "Ga", "Ga", "Ga", "Ga", "Ga", "Hf", "Hf", "Hf", "Hf", "Ga", "Ga", "Ga", "Ga", "Ga", "Ga", "Ga", "Ga", "Hf", "Hf", "Hf", "Hf", "Ga", "Ga", "Ga", "Ga", "Ga", "Ga", "Ga", "Ga", "Hf", "Hf", "Hf", "Hf", "Ga", "Ga", "Ga", "Ga", "Ga", "Ga", "Ga", "Ga", "Hf", "Hf", "Hf", "Hf", "Ga", "Ga", "Ga", "Ga", "Ga", "Ga", "Ga", "Ga", "Hf", "Hf", "Hf", "Hf", "Ga", "Ga", "Ga", "Ga", "Ga", "Ga", "Ga", "Ga"], "cartesian_positions_angstrom": [[0.006, 5.79, -15.13], [0.006, 1.908, -15.136], [3.849, 5.79, -15.129], [3.85, 1.909, -15.136], [5.782, 3.85, -14.734], [1.928, 3.85, -14.719], [5.782, 7.703, -14.672], [1.928, -0.004, -14.652], [5.782, 5.818, -12.883], [5.782, 1.885, -12.898], [1.928, 5.811, -12.854], [1.928, 1.891, -12.874], [7.697, 3.846, -12.507], [3.867, 3.846, -12.506], [-0.006, 0.004, -12.326], [3.861, 0.004, -12.327], [0.002, 5.775, -10.518], [3.855, 5.773, -10.518], [0.002, 1.936, -10.51], [3.856, 1.937, -10.511], [1.927, 3.859, -10.351], [5.784, 3.859, -10.334], [1.928, 6.008, -8.908], [5.781, 6.013, -8.905], [5.781, 1.702, -8.905], [1.928, 1.707, -8.908], [1.927, 3.855, -7.605], [5.781, 3.855, -7.601], [1.927, 0.002, -7.411], [5.781, 0.003, -7.406], [3.854, 3.854, -6.205], [3.853, 0.0, -6.054], [0.001, 3.854, -6.204], [0.001, 0.0, -6.054], [3.854, 5.781, -4.769], [3.854, 1.927, -4.769], [0.0, 5.781, -4.769], [0.0, 1.927, -4.769], [5.781, 1.927, -3.406], [5.781, 5.781, -3.406], [1.927, 1.927, -3.406], [1.927, 5.781, -3.406], [5.781, 3.854, -2.044], [5.781, 0.0, -2.044], [1.927, 3.854, -2.044], [1.927, 0.0, -2.044], [0.0, 0.0, -0.681], [0.0, 3.854, -0.681], [3.854, 0.0, -0.681], [3.854, 3.854, -0.681], [0.0, 1.927, 0.681], [0.0, 5.781, 0.681], [3.854, 1.927, 0.681], [3.854, 5.781, 0.681], [1.927, 5.781, 2.044], [1.927, 1.927, 2.044], [5.781, 5.781, 2.044], [5.781, 1.927, 2.044], [1.927, 0.0, 3.406], [1.927, 3.854, 3.406], [5.781, 0.0, 3.406], [5.781, 3.854, 3.406], [3.854, 3.854, 4.769], [3.854, 0.0, 4.769], [7.708, 3.854, 4.769], [7.708, 0.0, 4.769], [3.853, 5.779, 6.13], [3.852, 1.928, 6.13], [7.706, 5.779, 6.13], [7.706, 1.928, 6.13], [5.779, 1.926, 7.515], [5.779, 5.779, 7.516], [1.926, 5.779, 7.516], [1.926, 1.926, 7.515], [5.779, 7.706, 8.872], [1.925, 7.706, 8.872], [5.778, 3.852, 8.877], [1.925, 3.852, 8.877], [-0.002, 7.705, 10.258], [3.852, 7.705, 10.258], [7.705, 3.852, 10.269], [3.852, 3.852, 10.269], [3.851, 1.919, 11.656], [7.705, 1.919, 11.656], [7.704, 5.785, 11.658], [3.851, 5.785, 11.657], [1.924, 1.93, 13.451], [1.924, 5.77, 13.453], [5.777, 1.93, 13.451], [5.777, 5.77, 13.453], [3.85, -0.004, 14.125], [7.704, -0.004, 14.125], [3.851, 3.85, 14.149], [7.704, 3.85, 14.149], [1.924, -0.003, 15.799], [5.777, -0.003, 15.799], [1.924, 3.848, 15.82], [5.777, 3.848, 15.82], [3.85, 5.785, 16.342], [3.85, 1.914, 16.344], [7.704, 5.785, 16.342], [7.704, 1.914, 16.344], [3.85, 3.85, 18.307], [3.85, -0.006, 18.312], [-0.004, 3.85, 18.307], [-0.003, -0.006, 18.312], [5.777, 1.924, 18.338], [5.777, 5.774, 18.34], [1.923, 1.924, 18.338], [1.923, 5.774, 18.34], [3.85, 1.922, 20.312], [3.85, 5.775, 20.317], [-0.004, 1.922, 20.312], [-0.004, 5.775, 20.317], [5.777, 3.848, 20.621], [5.777, -0.005, 20.622], [1.923, 3.848, 20.621], [1.923, -0.006, 20.622], [5.777, 1.921, 22.55], [5.777, 5.775, 22.554], [1.923, 1.921, 22.55], [1.923, 5.775, 22.554], [3.85, 3.848, 22.894], [3.85, -0.006, 22.894], [-0.004, 3.848, 22.894], [-0.004, -0.006, 22.894], [1.923, 3.846, 24.837], [1.923, -0.004, 24.837], [5.777, 3.846, 24.837], [5.777, -0.004, 24.837], [3.85, 5.775, 24.888], [3.85, 1.921, 24.888], [-0.004, 5.775, 24.888], [-0.004, 1.921, 24.888], [3.85, 3.847, 26.832], [3.85, -0.005, 26.832], [-0.004, 3.847, 26.832], [-0.004, -0.005, 26.833], [1.923, 5.774, 27.188], [1.923, 1.921, 27.193], [5.777, 5.774, 27.188], [5.777, 1.921, 27.193], [3.85, 5.774, 29.091], [3.85, 1.92, 29.108], [-0.004, 5.774, 29.092], [-0.004, 1.92, 29.11], [1.924, 3.852, 29.424], [1.924, -0.012, 29.424], [5.776, 3.852, 29.424], [5.776, -0.012, 29.424], [1.924, 5.772, 31.383], [1.923, 1.92, 31.38], [5.776, 5.773, 31.383], [5.777, 1.92, 31.381], [3.85, 3.841, 31.425], [3.85, -0.002, 31.422], [-0.004, 3.843, 31.421], [-0.004, -0.003, 31.418]]}}, {"contact_face": "(001)", "contact_strains_percent": [-4.4, -4.4], "area_angstrom2": 74.3, "formula": "Ga111Hf42P46", "electron_barrier_eV": 0.87, "hole_barrier_eV": 1.36, "interface_energy_J_per_m2": 1.11, "rough_electron_barriers_at_the_semiconductors_upper_and_lower_faces_from_the_field_in_its_middle_eV": [0.75, 0.99], "k_mesh": [4, 4, 1], "largest_force_eV_per_angstrom": 0.071, "relaxation_settled": true, "thickest_mixed_layer_angstrom": 0.6, "contact_atoms": 112, "contact_atoms_over_3.6_angstrom_from_the_semiconductors": 91, "structure_from_the_learned_potential": {"lattice_angstrom": [[3.854, 7.707, 0.0], [-7.707, 3.854, 0.0], [-2.039, 4.619, 49.19]], "species": ["Hf", "Hf", "Hf", "Hf", "Hf", "Ga", "Ga", "Ga", "Ga", "Ga", "Ga", "Ga", "Ga", "Ga", "Ga", "Hf", "Hf", "Hf", "Hf", "Hf", "P", "Ga", "P", "P", "P", "Hf", "P", "Ga", "Ga", "Ga", "Ga", "Ga", "P", "P", "P", "P", "P", "Ga", "Ga", "Ga", "Ga", "Ga", "P", "P", "P", "P", "P", "Ga", "Ga", "Ga", "Ga", "Ga", "P", "P", "P", "P", "P", "Ga", "Ga", "Ga", "Ga", "Ga", "P", "P", "P", "P", "P", "Ga", "Ga", "Ga", "Ga", "Ga", "P", "P", "P", "P", "P", "Ga", "Ga", "Ga", "Ga", "Ga", "P", "P", "P", "P", "P", "Ga", "Ga", "Ga", "Ga", "Ga", "P", "P", "P", "P", "P", "Ga", "Ga", "Ga", "Ga", "Ga", "P", "P", "Hf", "P", "P", "P", "P", "Hf", "Hf", "Hf", "Hf", "Hf", "Ga", "Ga", "Ga", "Ga", "Ga", "Ga", "Ga", "Ga", "Ga", "Ga", "Hf", "Hf", "Hf", "Hf", "Hf", "Ga", "Ga", "Ga", "Ga", "Ga", "Ga", "Ga", "Ga", "Ga", "Ga", "Hf", "Hf", "Hf", "Hf", "Hf", "Ga", "Ga", "Ga", "Ga", "Ga", "Ga", "Ga", "Ga", "Ga", "Ga", "Hf", "Hf", "Hf", "Hf", "Hf", "Ga", "Ga", "Ga", "Ga", "Ga", "Ga", "Ga", "Ga", "Ga", "Ga", "Hf", "Hf", "Hf", "Hf", "Hf", "Ga", "Ga", "Ga", "Ga", "Ga", "Ga", "Ga", "Ga", "Ga", "Ga", "Hf", "Hf", "Hf", "Hf", "Hf", "Ga", "Ga", "Ga", "Ga", "Ga", "Ga", "Ga", "Ga", "Ga", "Ga"], "cartesian_positions_angstrom": [[1.667, 7.742, -15.28], [-4.54, 3.191, -15.255], [-1.488, 5.474, -15.211], [0.888, 2.33, -15.216], [-3.767, 8.539, -15.184], [-1.07, 8.184, -14.867], [-1.813, 2.751, -14.857], [1.234, 5.046, -14.788], [-7.203, 3.515, -14.676], [-4.162, 5.866, -14.58], [0.028, 6.611, -13.117], [-2.998, 4.235, -13.052], [-0.68, 1.193, -12.997], [-5.366, 7.408, -12.914], [-2.175, 9.681, -12.946], [0.49, 9.27, -12.665], [-0.296, 3.897, -12.471], [2.791, 6.221, -12.456], [-5.702, 4.761, -12.219], [-2.734, 6.983, -12.198], [-0.946, 5.817, -10.669], [0.902, 7.168, -10.67], [-3.45, 9.162, -10.542], [-0.006, 2.162, -10.408], [-4.162, 5.765, -10.262], [-2.49, 3.824, -10.383], [0.122, 9.333, -10.084], [2.344, 5.735, -9.129], [-1.883, 9.648, -8.893], [-5.972, 5.925, -8.827], [-1.687, 1.7, -8.769], [-2.221, 5.907, -8.671], [1.892, 3.983, -7.541], [-1.971, 3.791, -7.508], [-5.801, 3.896, -7.558], [2.07, 7.537, -7.477], [-1.955, 7.786, -7.413], [0.057, 7.684, -6.135], [-3.902, 3.847, -6.136], [-3.922, 7.724, -6.104], [0.073, -0.012, -6.086], [-0.005, 3.884, -6.145], [-3.854, 1.927, -4.769], [-3.854, 5.781, -4.769], [-3.854, 9.634, -4.769], [0.0, 1.927, -4.769], [0.0, 5.781, -4.769], [1.927, 5.781, -3.406], [-1.927, 1.927, -3.406], [-1.927, 5.781, -3.406], [-1.927, 9.634, -3.406], [-5.781, 5.781, -3.406], [1.927, 7.708, -2.044], [-1.927, 3.854, -2.044], [-1.927, 7.708, -2.044], [-5.781, 3.854, -2.044], [1.927, 3.854, -2.044], [-3.854, 7.708, -0.681], [0.0, 0.0, -0.681], [0.0, 3.854, -0.681], [0.0, 7.708, -0.681], [-3.854, 3.854, -0.681], [-3.854, 9.634, 0.681], [0.0, 1.927, 0.681], [0.0, 5.781, 0.681], [0.0, 9.634, 0.681], [-3.854, 5.781, 0.681], [-1.927, 5.781, 2.044], [-1.927, 9.634, 2.044], [-5.781, 5.781, 2.044], [1.927, 5.781, 2.044], [-1.927, 1.927, 2.044], [-1.927, 7.708, 3.406], [-5.781, 3.854, 3.406], [1.927, 3.854, 3.406], [1.927, 7.708, 3.406], [-1.927, 3.854, 3.406], [0.0, 3.854, 4.769], [0.0, 7.708, 4.769], [-3.854, 3.854, 4.769], [-3.854, 7.708, 4.769], [-3.854, 11.561, 4.769], [-0.024, 5.788, 6.147], [-0.014, 9.629, 6.125], [-3.833, 5.783, 6.159], [-3.872, 9.628, 6.148], [0.032, 1.924, 6.127], [-1.915, 1.926, 7.419], [-1.937, 9.598, 7.486], [1.894, 5.752, 7.493], [-5.756, 5.804, 7.506], [-1.923, 5.835, 7.548], [1.887, 7.729, 8.81], [-5.737, 3.834, 8.825], [-1.814, 3.813, 8.832], [1.868, 3.846, 8.9], [-1.964, 7.76, 8.953], [-3.69, 3.748, 10.098], [3.776, 7.716, 10.103], [0.027, 7.788, 10.249], [-3.964, 7.828, 10.287], [-0.003, 3.696, 10.352], [0.014, 5.779, 11.496], [-3.931, 5.801, 11.59], [-5.724, 3.712, 11.789], [-3.895, 9.747, 11.755], [-0.055, 9.586, 11.795], [0.191, 1.785, 11.828], [-1.925, 6.374, 12.328], [-2.244, 8.624, 13.624], [3.114, 7.739, 13.709], [-5.438, 6.174, 13.789], [-3.096, 3.088, 13.956], [-0.08, 5.423, 14.049], [-5.068, 8.846, 14.245], [-0.394, 2.722, 14.367], [0.391, 8.107, 14.375], [-5.758, 3.576, 14.46], [-2.789, 5.81, 14.581], [-3.496, 10.042, 15.948], [-1.953, 1.568, 16.119], [1.146, 3.865, 16.214], [-1.144, 7.004, 16.242], [-4.304, 4.688, 16.323], [-3.849, 7.421, 16.583], [1.578, 6.577, 16.608], [-7.004, 5.024, 16.597], [-0.802, 9.686, 16.609], [-1.574, 4.275, 16.635], [-2.704, 5.854, 18.605], [-5.022, 8.906, 18.61], [0.384, 8.149, 18.599], [-5.801, 3.525, 18.603], [-0.392, 2.747, 18.607], [-5.416, 6.223, 18.588], [-0.014, 5.453, 18.604], [-2.33, 8.546, 18.613], [3.069, 7.747, 18.621], [-3.099, 3.13, 18.622], [-3.872, 7.37, 20.597], [1.523, 6.6, 20.602], [-0.788, 9.689, 20.602], [-6.946, 5.065, 20.599], [-1.556, 4.293, 20.6], [-4.253, 4.675, 21.036], [1.14, 3.908, 21.034], [-1.172, 6.991, 21.032], [-3.486, 10.072, 21.046], [-1.941, 1.593, 21.036], [-5.412, 6.218, 22.864], [-0.015, 5.446, 22.866], [-2.328, 8.53, 22.868], [3.066, 7.759, 22.868], [-3.1, 3.136, 22.869], [-2.713, 5.834, 23.295], [-5.024, 8.915, 23.298], [0.369, 8.145, 23.293], [-5.798, 3.521, 23.296], [-0.403, 2.747, 23.295], [-1.172, 6.993, 25.288], [-3.485, 10.075, 25.29], [-1.944, 1.597, 25.29], [-4.256, 4.68, 25.287], [1.139, 3.909, 25.287], [-1.552, 4.295, 25.296], [-3.864, 7.378, 25.298], [1.531, 6.608, 25.296], [-0.781, 9.691, 25.297], [-6.946, 5.067, 25.298], [-2.713, 5.83, 27.282], [-5.025, 8.913, 27.282], [0.369, 8.142, 27.282], [-5.796, 3.518, 27.284], [-0.4, 2.748, 27.285], [-0.017, 5.446, 27.708], [-2.33, 8.528, 27.718], [3.068, 7.759, 27.713], [-3.1, 3.133, 27.711], [-5.41, 6.217, 27.718], [-1.557, 4.291, 29.543], [-3.869, 7.371, 29.556], [1.525, 6.601, 29.538], [-0.785, 9.685, 29.549], [-6.953, 5.061, 29.555], [-1.173, 6.996, 29.97], [-3.483, 10.07, 29.978], [-1.942, 1.589, 29.97], [-4.257, 4.672, 29.974], [1.144, 3.905, 29.97], [-0.004, 5.464, 31.953], [-2.319, 8.536, 31.99], [3.055, 7.769, 31.98], [-3.083, 3.13, 31.963], [-5.415, 6.22, 31.967], [-2.705, 5.839, 31.964], [-5.019, 8.92, 31.974], [0.366, 8.155, 31.99], [-5.806, 3.513, 31.983], [-0.411, 2.76, 31.981]]}, "structure_relaxed_in_r2scan": {"lattice_angstrom": [[3.854, 7.707, 0.0], [-7.707, 3.854, 0.0], [-2.003, 4.621, 49.078]], "species": ["Hf", "Hf", "Hf", "Hf", "Hf", "Ga", "Ga", "Ga", "Ga", "Ga", "Ga", "Ga", "Ga", "Ga", "Ga", "Hf", "Hf", "Hf", "Hf", "Hf", "P", "Ga", "P", "P", "P", "Hf", "P", "Ga", "Ga", "Ga", "Ga", "Ga", "P", "P", "P", "P", "P", "Ga", "Ga", "Ga", "Ga", "Ga", "P", "P", "P", "P", "P", "Ga", "Ga", "Ga", "Ga", "Ga", "P", "P", "P", "P", "P", "Ga", "Ga", "Ga", "Ga", "Ga", "P", "P", "P", "P", "P", "Ga", "Ga", "Ga", "Ga", "Ga", "P", "P", "P", "P", "P", "Ga", "Ga", "Ga", "Ga", "Ga", "P", "P", "P", "P", "P", "Ga", "Ga", "Ga", "Ga", "Ga", "P", "P", "P", "P", "P", "Ga", "Ga", "Ga", "Ga", "Ga", "P", "P", "Hf", "P", "P", "P", "P", "Hf", "Hf", "Hf", "Hf", "Hf", "Ga", "Ga", "Ga", "Ga", "Ga", "Ga", "Ga", "Ga", "Ga", "Ga", "Hf", "Hf", "Hf", "Hf", "Hf", "Ga", "Ga", "Ga", "Ga", "Ga", "Ga", "Ga", "Ga", "Ga", "Ga", "Hf", "Hf", "Hf", "Hf", "Hf", "Ga", "Ga", "Ga", "Ga", "Ga", "Ga", "Ga", "Ga", "Ga", "Ga", "Hf", "Hf", "Hf", "Hf", "Hf", "Ga", "Ga", "Ga", "Ga", "Ga", "Ga", "Ga", "Ga", "Ga", "Ga", "Hf", "Hf", "Hf", "Hf", "Hf", "Ga", "Ga", "Ga", "Ga", "Ga", "Ga", "Ga", "Ga", "Ga", "Ga", "Hf", "Hf", "Hf", "Hf", "Hf", "Ga", "Ga", "Ga", "Ga", "Ga", "Ga", "Ga", "Ga", "Ga", "Ga"], "cartesian_positions_angstrom": [[1.622, 7.74, -15.327], [-4.56, 3.172, -15.287], [-1.513, 5.462, -15.268], [0.853, 2.351, -15.287], [-3.798, 8.536, -15.247], [-1.125, 8.166, -14.788], [-1.839, 2.744, -14.878], [1.207, 5.053, -14.807], [-7.225, 3.527, -14.734], [-4.197, 5.849, -14.637], [0.029, 6.598, -13.138], [-3.024, 4.266, -13.116], [-0.707, 1.181, -13.089], [-5.38, 7.416, -13.048], [-2.188, 9.736, -12.995], [0.484, 9.286, -12.69], [-0.308, 3.873, -12.498], [2.793, 6.234, -12.498], [-5.722, 4.804, -12.254], [-2.769, 7.012, -12.236], [-0.967, 5.847, -10.747], [0.923, 7.183, -10.68], [-3.506, 9.146, -10.529], [0.023, 2.164, -10.425], [-4.155, 5.715, -10.267], [-2.458, 3.801, -10.462], [0.121, 9.335, -10.088], [2.322, 5.752, -9.106], [-1.908, 9.654, -8.92], [-5.968, 5.937, -8.835], [-1.689, 1.717, -8.787], [-2.205, 5.871, -8.704], [1.9, 3.979, -7.51], [-1.97, 3.8, -7.504], [-5.807, 3.9, -7.56], [2.073, 7.562, -7.462], [-1.943, 7.777, -7.447], [0.056, 7.687, -6.152], [-3.899, 3.846, -6.153], [-3.901, 7.724, -6.119], [0.076, -0.011, -6.088], [-0.006, 3.878, -6.149], [-3.854, 1.927, -4.769], [-3.854, 5.781, -4.769], [-3.854, 9.634, -4.769], [0.0, 1.927, -4.769], [0.0, 5.781, -4.769], [1.927, 5.781, -3.406], [-1.927, 1.927, -3.406], [-1.927, 5.781, -3.406], [-1.927, 9.634, -3.406], [-5.781, 5.781, -3.406], [1.927, 7.708, -2.044], [-1.927, 3.854, -2.044], [-1.927, 7.708, -2.044], [-5.781, 3.854, -2.044], [1.927, 3.854, -2.044], [-3.854, 7.708, -0.681], [0.0, 0.0, -0.681], [0.0, 3.854, -0.681], [0.0, 7.708, -0.681], [-3.854, 3.854, -0.681], [-3.854, 9.634, 0.681], [0.0, 1.927, 0.681], [0.0, 5.781, 0.681], [0.0, 9.634, 0.681], [-3.854, 5.781, 0.681], [-1.927, 5.781, 2.044], [-1.927, 9.634, 2.044], [-5.781, 5.781, 2.044], [1.927, 5.781, 2.044], [-1.927, 1.927, 2.044], [-1.927, 7.708, 3.406], [-5.781, 3.854, 3.406], [1.927, 3.854, 3.406], [1.927, 7.708, 3.406], [-1.927, 3.854, 3.406], [0.0, 3.854, 4.769], [0.0, 7.708, 4.769], [-3.854, 3.854, 4.769], [-3.854, 7.708, 4.769], [-3.854, 11.561, 4.769], [-0.018, 5.789, 6.146], [-0.004, 9.63, 6.121], [-3.832, 5.786, 6.156], [-3.876, 9.627, 6.146], [0.025, 1.929, 6.124], [-1.914, 1.931, 7.444], [-1.932, 9.601, 7.483], [1.893, 5.76, 7.517], [-5.762, 5.811, 7.509], [-1.917, 5.825, 7.562], [1.89, 7.739, 8.835], [-5.761, 3.838, 8.796], [-1.826, 3.814, 8.859], [1.865, 3.852, 8.918], [-1.948, 7.758, 8.95], [-3.744, 3.789, 10.089], [3.794, 7.699, 10.122], [0.029, 7.794, 10.286], [-3.94, 7.842, 10.294], [-0.009, 3.71, 10.403], [0.002, 5.796, 11.542], [-3.944, 5.816, 11.594], [-5.739, 3.726, 11.853], [-3.904, 9.741, 11.796], [-0.04, 9.627, 11.81], [0.164, 1.772, 11.894], [-1.961, 6.336, 12.418], [-2.236, 8.61, 13.703], [3.138, 7.708, 13.786], [-5.429, 6.169, 13.79], [-3.119, 3.098, 13.988], [-0.069, 5.426, 14.131], [-5.039, 8.815, 14.372], [-0.406, 2.741, 14.439], [0.399, 8.102, 14.448], [-5.776, 3.551, 14.555], [-2.793, 5.83, 14.66], [-3.498, 10.03, 16.054], [-1.949, 1.568, 16.176], [1.147, 3.873, 16.25], [-1.163, 7.022, 16.273], [-4.3, 4.686, 16.341], [-3.874, 7.407, 16.722], [1.559, 6.58, 16.675], [-6.999, 5.037, 16.652], [-0.79, 9.682, 16.672], [-1.575, 4.274, 16.708], [-2.703, 5.845, 18.668], [-5.031, 8.912, 18.667], [0.378, 8.137, 18.644], [-5.8, 3.528, 18.641], [-0.409, 2.735, 18.653], [-5.434, 6.222, 18.668], [-0.007, 5.431, 18.675], [-2.331, 8.55, 18.674], [3.079, 7.726, 18.667], [-3.102, 3.133, 18.68], [-3.874, 7.373, 20.643], [1.526, 6.598, 20.65], [-0.792, 9.684, 20.637], [-6.953, 5.056, 20.635], [-1.557, 4.288, 20.649], [-4.259, 4.678, 21.049], [1.143, 3.902, 21.058], [-1.173, 6.986, 21.044], [-3.484, 10.065, 21.062], [-1.944, 1.589, 21.041], [-5.414, 6.218, 22.871], [-0.014, 5.443, 22.87], [-2.328, 8.529, 22.871], [3.069, 7.757, 22.867], [-3.105, 3.132, 22.858], [-2.716, 5.832, 23.298], [-5.018, 8.916, 23.307], [0.371, 8.142, 23.285], [-5.8, 3.518, 23.304], [-0.405, 2.746, 23.292], [-1.172, 6.987, 25.248], [-3.482, 10.071, 25.26], [-1.943, 1.592, 25.246], [-4.254, 4.673, 25.256], [1.14, 3.905, 25.254], [-1.558, 4.289, 25.277], [-3.873, 7.371, 25.285], [1.526, 6.604, 25.279], [-0.787, 9.683, 25.278], [-6.95, 5.065, 25.287], [-2.711, 5.829, 27.242], [-5.027, 8.916, 27.244], [0.371, 8.144, 27.232], [-5.795, 3.519, 27.249], [-0.404, 2.75, 27.242], [-0.013, 5.448, 27.628], [-2.328, 8.527, 27.631], [3.071, 7.758, 27.63], [-3.1, 3.132, 27.629], [-5.411, 6.221, 27.637], [-1.558, 4.289, 29.476], [-3.867, 7.371, 29.491], [1.527, 6.607, 29.46], [-0.787, 9.68, 29.474], [-6.953, 5.07, 29.489], [-1.168, 6.99, 29.845], [-3.488, 10.076, 29.857], [-1.942, 1.589, 29.842], [-4.256, 4.672, 29.839], [1.139, 3.913, 29.852], [0.002, 5.463, 31.828], [-2.325, 8.532, 31.824], [3.044, 7.76, 31.837], [-3.092, 3.127, 31.814], [-5.409, 6.22, 31.813], [-2.697, 5.82, 31.818], [-5.02, 8.919, 31.84], [0.366, 8.152, 31.845], [-5.806, 3.521, 31.842], [-0.4, 2.749, 31.848]]}}], "notes_on_the_results": {"notes": ["the search could add or remove atoms at the chemical potentials given, as if from a reservoir, and the interface energy includes what that gained; had the two crystals been their only source, with pure elements left over, the same cells would give 1.71 J/m², or less if those elements reacted in turn"]}, "run_times": ["structure search with the learned potential PET-MAD, 3 runs (143 to 199 atoms): 614 to 780 s each on 16 vCPUs (AMD EPYC, Intel Xeon).", "r²SCAN relaxation in our DFT code, 2 runs (158 to 199 atoms): 390 to 693 s each on 16 vCPUs (Intel Xeon).", "r²SCAN single point in our DFT code (158 atoms): 1,459 s on 60 vCPUs (Intel Xeon).", "r²SCAN single point in our DFT code (199 atoms): 280 s on 60 vCPUs (AMD EPYC)."]}